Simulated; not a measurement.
{"formula": "SrSn(PO4)2", "space_group": "C2/c", "property": "point defect", "of": {"defect": "La on Sr's site"}, "method": {"name": "r²SCAN supercell at one k-point, searched from several starting structures in PBEsol, corrected for its size, and set against HSE06's band edges", "program": "VASP 6.6.1, with our DFT code for the band edges and the permittivity, and pydefect 0.10.1 for the correction"}, "notes": ["Charges from +1 to −1 were calculated, in a supercell of 96 atoms whose images lie 9.7 Å apart. There, at one mean-value k-point, away from Γ, VASP relaxed eleven defect structures with PBEsol, and then, with r²SCAN, the best at each charge that the defect held. A relaxation stops, often at its first step in the second functional, once it is predicted to gain under 4 meV more in the first or 8 meV in the second, and that gain is counted. One that runs out of steps may have up to 50 meV left. The size correction (after Kumagai and Oba) uses a static permittivity of 6.5 to 9.5 by axis.", "This La has its usual valence at a charge of +1, so at −1 the last electrons may be trapped on the host's atoms beside it. Only the nearest neighbours are listed, so longer bonds may be left out. HSE06 often makes so wide a gap too narrow, by a few tenths of an eV or, in the widest, by over 2 eV, so levels may lie further from one edge or both than is given, and one just inside the true gap may be missed. The edges' error also passes into the formation energies of charged states, and of those with a shallow or localised carrier.", "The remaining notes are on the crystal's structure and ground state.", "The gap in r²SCAN is typically 20 to 30% too narrow, by our tests."], "caution": "Some of these results are doubtful; see the notes after them.", "values": {"host_band_gap_eV": 5.83, "stable_charges": [1], "further_charges_may_be_stable": true, "transition_levels": [], "formation_energy_with_fermi_level_at_valence_band_top_eV": {"+1": -2.93}, "formation_energy_with_fermi_level_in_mid_gap_eV": -0.02, "growth_for_these_energies": {"favours_the_defect": "most", "chemical_potentials_from_elements_at_0_K_eV": {"La": -7.29, "Sr": -5.65}, "in_equilibrium_with": ["solid LaPO₄ from the Materials Project", "solid SnPO₄ (structure by analogy)"]}}, "structure": {"cell": {"a": 16.746, "b": 5.24, "c": 8.133, "beta": 115.98}, "sites": [["Sr", "4e", 0, 0.6796, 0.25], ["Sn", "4c", 0.25, 0.25, 0], ["P", "8f", 0.1416, 0.2383, 0.258], ["O", "8f", 0.0513, 0.2801, 0.1012], ["O", "8f", 0.1416, 0.0197, 0.8544], ["O", "8f", 0.1584, 0.459, 0.3983], ["O", "8f", 0.2209, 0.2297, 0.2127]], "relaxed_in": "r²SCAN", "starting_structure": "a measured one from the Crystallography Open Database"}, "ground_state": {"method": "r²SCAN", "program": "our DFT code", "energy_above_hull_meV_per_atom": 0, "magnetic_order": "none"}, "notes_on_the_results": {"notes": ["Aligned by the mean electrostatic potential, HSE06's valence-band top lies 0.84 eV below r²SCAN's, and its conduction-band bottom 0.30 eV above r²SCAN's, whose gap is 4.69 eV with the supercell's settings. These values leave out spin–orbit coupling, which hardly changes the ground state's gap. Unless it is said below, a deep level stays put while those edges move, so its depth changes by that edge's shift.", "At a charge of +1, it has 8 O at 2.50 to 2.63 Å, where Sr had 8 O at 2.61 to 2.74 Å. At a charge of −1, it has 8 O at 2.28 to 2.80 Å, where Sr had 8 O at 2.61 to 2.74 Å, and 3 O atoms have moved 0.7 to 0.8 Å off their sites.", "The following capture's numbers are only for information, and aren't settled, since the energy of one of its two charges isn't. At a charge of −1 the defect can capture a hole from the valence-band top, which frees 4.14 eV. The atoms then move, by 7.9 amu^½ Å in mass-weighted distance, and give 1.52 eV to phonons, so the emission peaks at 2.62 eV. Of that relaxation, 0.24 eV is the correction for the cell's size, mostly for the ions' polarisation beyond it. The motion and its forces are only those within the cell. By the forces that set off that motion, the phonons' mean energy is 63 meV, and so the Huang–Rhys factor is 24. That makes the band 0.73 eV wide at half its height in the cold, and 0.80 eV at 300 K. The two states' parabolas cross 1.1 eV up, which is the classical barrier to capture without light. Any error in HSE06's gap passes into these energies. This capture is at the level (0/−1), 4.14 eV above the valence-band top and 1.68 eV below the conduction-band bottom. That isn't among the levels above, since the state at a charge of 0 misses being stable by 0.48 eV where it comes nearest. In that state, with one unpaired electron and 49% of the atoms' spin on one Sn, it has 8 O at 2.43 to 2.71 Å, where Sr had 8 O at 2.61 to 2.74 Å.", "Where La has a partly filled d or f shell, its levels are less sure, since r²SCAN misplaces such a shell. Not every starting structure settled in the search for a distortion that traps an electron at a charge of +1, so a lower state at a charge of 0 may have been missed.", "These further numbers aren't settled. At a charge of 0 the search for a trapped electron found one that is bound by 1.51 eV, but without the electron that structure didn't settle. The distortion that traps the electron costs 1.73 eV, so that its light would peak at 2.59 eV.", "At a charge of −1, but for the move of the conduction-band bottom to HSE06's, electrons are bound hardly more deeply than in the perfect crystal, if at all, and may lie on the host. So that charge isn't counted. Whether a charge more negative than +1 is stable isn't known, since that turns on an energy that this method can't give.", "These numbers aren't settled, and are only for information. With the Fermi level at the valence-band top, the formation energy came out at 2.18 eV at a charge of 0 and 6.32 eV at −1. Counted from the valence-band top, the runs put the level (+1/−1) at 4.63 eV.", "O₂ is taken as no richer than at 1000 K and 1 bar, and all else is at 0 K. With the Fermi level less than 2.93 eV above the valence-band top its energy is below zero, so it would form until it had pushed the Fermi level back."], "on_the_method": {"known_error": "Twenty donors' levels were 0.15 eV from measured ones on average, but the seven deeper than 0.1 eV were 0.4 off and the worst 1.4; formation energies were 0.5 eV off for Schottky and Frenkel pairs, nearly all in halides, and a like calculation of neutral oxygen vacancies was 0.8 eV off."}}, "run_times": {"this_property": ["Our DFT code, r²SCAN single point (24 atoms, 36 k-points): 17 s on 4 vCPUs (AMD EPYC).", "Our DFT code, HSE06 single point (24 atoms, 16 k-points): 40 s on 16 vCPUs (AMD EPYC).", "Our DFT code, r²SCAN single point with band energies (24 atoms, 72 k-points, bands at 4 k-points): 8 s on 16 vCPUs (AMD EPYC).", "Our DFT code, r²SCAN DFPT Γ-point phonons, permittivity and Born charges with their ground state (24 atoms, 36 k-points, further k-points of its own for the field's response): 44 s on 16 vCPUs (AMD EPYC).", "pydefect, finite-size charge corrections, 14 runs: 3 to 7 s each on 4 vCPUs, summing to 55 s.", "Its runs, timed or not, include those on the perfect crystal, and any on an element, but not those behind its hull of competing phases."]}}